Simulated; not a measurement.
{"formula": "LaAsTe", "space_group": "Pnma", "property": "Seebeck coefficient against doping and temperature", "of": {"carriers": "electrons"}, "method": {"name": "Boltzmann equation at a constant relaxation time, on HSE06's bands with spin–orbit coupling, as our own script fitted them to its levels and r²SCAN's", "program": "The DFT code and BoltzTraP2 26.3.1", "known_error": "In our tests on 16 doped crystals with gaps under 1 eV in r²SCAN, it missed 66 measured coefficients by 20 μV/K in the median, and nine in ten by under 70. Our checks add no k-points between the lines that a note describes, so a value can occasionally be off by several times what they show, above all where many bands cross near an edge, as in a supercell."}, "notes": ["The undoped values hang on the gap, and the coefficient above all on the assumption that electrons and holes have the same relaxation time. At 300 K they hold only for a perfect crystal, since a real one's defects can outnumber so few carriers.", "Each mass is that of one parabolic band with as many electrons and the same conductivity or Seebeck coefficient. Those are of the electrons alone, and count the undoped crystal's own among them.", "The values without an axis are for grains of all orientations side by side.", "While one sign of carrier conducts, the coefficient depends on how the relaxation time changes with energy, and not on its length. The second set of values has scattering in proportion to the density of states, which in doped crystals missed measurements by more, nearly always falling short, and sometimes had the wrong sign.", "Doping only moves the Fermi level in the static crystal's bands, which is crude at 10²¹ per cm³. Phonon drag and polarons are left out, and whether the crystal can be so doped or so heated isn't calculated."], "caution": "The crystal's structure or ground state is in some doubt; see the notes after the results.", "values": {"net_doping_per_cm3": [1e+18, 1e+19, 1e+20, 1e+21], "seebeck_coefficient_microvolt_per_K": {"300 K": [-350, -169, -67, -31], "600 K": [-234, -274, -138, -57], "900 K": [-43, -195, -194, -77]}, "seebeck_coefficient_with_scattering_by_density_of_states_microvolt_per_K": {"300 K": [-293, -112, 8, -33], "600 K": [-302, -190, -32, -39], "900 K": [-166, -190, -81, -41]}, "seebeck_coefficient_by_axis_microvolt_per_K": {"a": {"300 K": [-346, -163, -58, -2], "600 K": [-158, -255, -112, -12], "900 K": [34, -125, -154, -27]}, "b": {"300 K": [-357, -176, -76, -40], "600 K": [-245, -291, -158, -71], "900 K": [-62, -220, -220, -94]}, "c": {"300 K": [-346, -164, -59, -17], "600 K": [-311, -264, -121, -31], "900 K": [-110, -219, -169, -41]}}, "conductivity_over_relaxation_time_1e18_per_ohm_m_s": {"300 K": [0.13, 1.2, 8.5, 39], "600 K": [0.19, 0.96, 7.3, 39], "900 K": [0.91, 1.2, 6.1, 37]}, "conductivity_over_relaxation_time_by_axis_1e18_per_ohm_m_s": {"a": {"300 K": [0.12, 1.1, 6.8, 16], "600 K": [0.17, 0.8, 5.4, 15], "900 K": [0.79, 0.93, 4.2, 14]}, "b": {"300 K": [0.17, 1.6, 13, 82], "600 K": [0.26, 1.4, 11, 82], "900 K": [1.4, 1.8, 10, 80]}, "c": {"300 K": [0.1, 0.96, 6.1, 20], "600 K": [0.13, 0.72, 5.0, 19], "900 K": [0.53, 0.75, 4.0, 17]}}, "undoped_seebeck_coefficient_microvolt_per_K": {"300 K": -143, "600 K": -51, "900 K": -20}, "undoped_seebeck_coefficient_with_scattering_by_density_of_states_microvolt_per_K": {"300 K": -564, "600 K": -273, "900 K": -158}, "undoped_seebeck_coefficient_by_axis_microvolt_per_K": {"a": {"300 K": 43, "600 K": 45, "900 K": 56}, "b": {"300 K": -144, "600 K": -57, "900 K": -37}, "c": {"300 K": -481, "600 K": -198, "900 K": -90}}, "undoped_conductivity_over_relaxation_time_1e18_per_ohm_m_s": {"300 K": 0.0013, "600 K": 0.15, "900 K": 0.9}, "undoped_conductivity_over_relaxation_time_by_axis_1e18_per_ohm_m_s": {"a": {"300 K": 0.0015, "600 K": 0.15, "900 K": 0.8}, "b": {"300 K": 0.0017, "600 K": 0.21, "900 K": 1.4}, "c": {"300 K": 0.00081, "600 K": 0.089, "900 K": 0.52}}, "undoped_carriers_of_each_sign_per_cm3": {"300 K": 6400000000000000.0, "600 K": 9e+17, "900 K": 6.9e+18}, "fermi_level_above_the_conduction_band_bottom_eV": {"300 K": [-0.04, 0.03, 0.18, 0.4], "600 K": [-0.13, -0.02, 0.14, 0.4], "900 K": [-0.14, -0.09, 0.09, 0.39]}, "conductivity_mass_in_electron_masses": {"300 K": [0.22, 0.23, 0.33, 0.72], "600 K": [0.28, 0.3, 0.39, 0.73], "900 K": [0.39, 0.39, 0.46, 0.76]}, "seebeck_mass_in_electron_masses": {"300 K": [0.33, 0.34, 0.5, 1.0], "600 K": [0.42, 0.43, 0.59, 0.96], "900 K": [0.57, 0.57, 0.67, 0.89]}, "highest_power_factor_over_relaxation_time_1e10_W_per_m_K2_s": {"300 K": 5.6, "600 K": 17, "900 K": 29}, "doping_at_that_power_factor_per_cm3": {"300 K": 5e+20, "600 K": 4e+20, "900 K": 4e+20}, "seebeck_coefficient_at_that_power_factor_microvolt_per_K": {"300 K": -48, "600 K": -90, "900 K": -126}, "with_a_coefficient_of_at_least_100_microvolt_per_K": {"highest_power_factor_over_relaxation_time_1e10_W_per_m_K2_s": {"300 K": 3.6, "600 K": 17}, "doping_at_that_power_factor_per_cm3": {"300 K": 2e+19, "600 K": 3e+20}, "seebeck_coefficient_at_that_power_factor_microvolt_per_K": {"300 K": -122, "600 K": -100}}, "gap_of_these_bands_eV": 0.39}, "structure": {"cell": {"a": 7.902, "b": 4.179, "c": 10.343}, "sites": [["La", "4c", 0.2233, 0.25, 0.1559], ["As", "4c", 0.0879, 0.25, 0.4615], ["Te", "4c", 0.0919, 0.25, 0.8491]], "relaxed_in": "r²SCAN+rVV10", "starting_structure": "a measured one from the Crystallography Open Database"}, "ground_state": {"method": "r²SCAN+rVV10", "program": "dft", "energy_above_hull_meV_per_atom": 0, "magnetic_order": "none"}, "notes_on_the_results": {"notes": ["The bands are r²SCAN's, corrected by a fit to HSE06's own levels at 38 k-points. Near the edges the fit misses a point that is left out of it by about 3 meV, on average.", "The bands have a gap of 0.39 eV, against a gap of 0.21 eV in r²SCAN with spin–orbit coupling. HSE06 was made self-consistent on a thin k-mesh, which can widen a narrow gap by about 0.05 eV. HSE06 places f bands only roughly, so these results would be unreliable if the narrow f bands of La lay near a band edge, which this calculation doesn't tell.", "Within 0.3 eV of their bottom, the conduction bands have minima at the zone-boundary point k = (0.5, 0, 0.5) (one valley, shared by 2 bands) and at Γ (one valley, 0.17 eV higher). Here k is in the reciprocal axes of the conventional cell. Valleys with a barrier of under 15 meV between them count as one. Where two bands cross, the interpolation can make the crossing look like a valley.", "The sums count the calculated bands' states within 1.2 eV of the band edges, with BoltzTraP2's limit on the Fermi function's argument (fd._FD_XMAX) set to 60. For the second set, our script finds the mean squared velocity at each energy in bins of 0.005 meV, on up to eight randomly shifted k-meshes.", "BoltzTraP2 interpolated the bands from 489 k-points that symmetry leaves distinct, and misses further points near the edges by about 2 meV. The crystal's lattice planes lie up to 10.3 Å apart, so each k-point near a band edge was put on a line of 12 across the zone, at right angles to those planes. As a check, the sums were repeated with lines of half as many, and with a Fourier series that is smoother from one line to the next, each time with other random shifts. That changes the given tables of Seebeck coefficients and conductivities by 5% or less, with a coefficient's size taken as at least 86 μV/K and at most 500.", "The undoped crystal's own electrons and holes change the coefficient by 10 μV/K or more up to 10¹⁸ per cm³ at 600 K and up to 10¹⁹ at 900 K, and the second set's often at heavier doping and lower temperature too. Those values hang on the gap, and on giving electrons and holes the same relaxation time.", "The highest power factor is sought among the dopings of 10¹⁷ to 10²¹ per cm³ that give the coefficient the carriers' own sign, and leave the Fermi level within 0.5 eV of the gap. At 300 and 600 K its coefficient is under 100 μV/K in size, so the carriers' own conduction of heat would leave a poor thermoelectric.", "The remaining notes are on the crystal's structure and ground state.", "In r²SCAN+rVV10, a gap as narrow as this crystal's is often half the real one, or less."]}, "run_times": {"this_property": ["r²SCAN single point, 2 runs (12 atoms): 9 s (36 k-points) and 25 s (120 k-points) on 4 vCPUs (AMD EPYC).", "r²SCAN single point with band energies (12 atoms, 72 k-points, bands at 75 k-points): 13 s on 16 vCPUs (AMD EPYC).", "r²SCAN single point with band energies, 2 runs (12 atoms, 72 k-points, bands at 11 k-points): 17 to 18 s each on 4 vCPUs (AMD EPYC).", "r²SCAN+SOC single point with band energies, 8 runs (12 atoms, 60 k-points): from 17 s (bands at 5 k-points) to 67 s (bands at 82 k-points) on 16 vCPUs (AMD EPYC), summing to 5.0 min.", "Gaussian-process model of a hybrid's correction to the bands, 3 runs: 1 to 2 s each on 4 vCPUs (AMD EPYC), summing to 5 s.", "HSE06+SOC single point with band energies, 4 runs (12 atoms, 18 k-points, light settings): from 81 s (bands at 6 k-points) to 2.1 min (bands at 9 k-points) on 32 vCPUs (AMD EPYC), summing to 6.7 min.", "r²SCAN+SOC single point with band energies, 3 runs (12 atoms, 60 k-points): from 48 s (bands at 62 k-points) to 71 s (bands at 61 k-points) on 16 vCPUs (Intel Xeon), summing to 2.9 min.", "BoltzTraP2, band interpolation and Boltzmann transport, 3 runs (12 atoms, 8 bands): from 14 s (489 irreducible k-points) to 20 s (429 irreducible k-points) on 4 vCPUs (Intel Xeon), summing to 52 s.", "BoltzTraP2, band interpolation and search for valleys (12 atoms, 8 bands, 310 irreducible k-points): 9 s on 4 vCPUs (Intel Xeon).", "Together these used 5.9 vCPU-hours."]}}